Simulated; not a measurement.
{"formula": "MnF2", "space_group": "P4_2/mnm", "property": "the elastic constants, and the bulk, shear and Young's moduli", "method": {"name": "small strains, starting from the crystal as relaxed in SCAN", "program": "VASP 6.6.1", "run_in": "SCAN", "as_run": ["VASP strained the relaxed crystal, in SCAN."], "in_general": "The cell is strained slightly along each independent direction, its atoms are relaxed, and the elastic constants are read from the stresses, in the ground state's own method and magnetic order. The moduli are Hill's means for a dense polycrystal at 0 K. They say how a perfect crystal gives at first, and nothing of when it yields or breaks. Our DFT code, VASP or ABINIT gives the forces and stresses, and our own scripts fit the constants to them. Outside our DFT code they also relax the atoms, and they correct VASP's stress for its cutoff."}, "notes": ["VASP strained the relaxed crystal, in SCAN."], "caution": "Some of these results are doubtful; see the notes after them.", "values": {"bulk_modulus_in_GPa": 103, "shear_modulus_in_GPa": 31, "Young's_modulus_in_GPa": 84}, "structure": {"cell": {"a": 4.847, "c": 3.29}, "sites": [["Mn", "2a", 0, 0, 0], ["F", "4f", 0.3041, 0.3041, 0]], "relaxed_in": "SCAN", "starting_structure": "a measured one from the Crystallography Open Database"}, "notes_on_the_results": {"notes": ["Elastic constants in GPa (atoms relaxed under strains of about 1%, x along a and y in the plane of a and b): C₁₁ = 118, C₁₂ = 95.2, C₁₃ = 83.0, C₃₃ = 173, C₄₄ = 27.7, C₆₆ = 76.3.", "A polycrystal, by Hill's mean: bulk modulus 103 GPa, shear modulus 30.7 GPa, Young's modulus 83.8 GPa, Poisson's ratio 0.36. The crystal is so anisotropic that the mean is only a rough guide, since Reuss's and Voigt's bounds put the shear modulus between 25.2 and 36.2 GPa."]}, "run_times": {"this_calculation": ["The learned potential PET-OMat, finite-difference Hessian to precondition DFT's relaxation, 5 runs (6 atoms): 8 to 10 s each on 4 vCPUs (Intel Xeon), summing to 46 s.", "VASP, SCAN relaxation in a fixed cell for the elastic constants, 5 runs (6 atoms, 216 k-points, spin-polarised): from 3.7 min (2 steps) to 7.9 min (3 steps) on 16 vCPUs, summing to 31 min.", "Together these used 8.2 vCPU-hours."]}}